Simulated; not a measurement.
{"formula": "Y5Al3C4", "space_group": "P4/mbm", "property": "a calculation that gave no result", "of": {"calculation": "a search for hops in a learned potential", "settings": {"ion": "Al", "by": "vacancy"}}, "method": {"name": "a search for hops in a learned potential, for the crystal as relaxed in r²SCAN", "program": "UPET 0.3.1, and the DFT code"}, "structure": {"cell": {"a": 10.904, "c": 3.514}, "sites": [["Y", "2c", 0, 0.5, 0.5], ["Y", "8i", 0.0504, 0.2293, 0], ["Al", "2b", 0, 0, 0.5], ["Al", "4h", 0.2043, 0.7043, 0.5], ["C", "4g", 0.1329, 0.6329, 0], ["C", "4h", 0.3378, 0.8378, 0.5]], "relaxed_in": "r²SCAN", "starting_structure": "a calculated one from the Materials Project"}, "ground_state": {"method": "r²SCAN", "program": "dft", "energy_above_hull_meV_per_atom": 10, "magnetic_order": "none"}, "notes_on_the_results": {"notes": ["No barrier is given for Al by vacancies, since the lowest path that was found between Al's own sites needs a hop of 3.51 Å, while Y's lie 3.10 Å from them, so that a cycle of jumps through those, which isn't tried, may be lower. So DFT had no sound path to calculate. The search ran in the learned potential PET-MAD, in a supercell of 72 atoms that repeats every 10.5 Å, with the crystal's lattice held. The vacancy and its saddles were then relaxed again in a cell of 288 atoms (18.7 Å), whose energies are given. The vacancy is lowest at Al1. It is 2.02 eV higher at Al2. Energies are counted from the vacancy's lowest form. The vacancy's lowest hop is one from Al1 to Al1, of 3.51 Å along c, with its saddle at 2.75 eV. Of 5 candidate hops, 1 was followed to a saddle. As the potential relaxes them, without DFT, the hops that it followed to a saddle cross the crystal along c at 2.75 eV, which fails a check and may be far off. That figure doesn't count as a value. Every barrier, place, length and energy here, but the perfect crystal's, comes from structures that the learned potential relaxed and DFT didn't. Within one search, any second potential only recalculates the energies, with no atom moved, and its figures aren't given here."]}, "run_times": {"this_calculation": ["The learned potential PET-MAD, relaxations and nudged elastic bands for a vacancy's hops, then single points of the smaller cell in PET-OMat (71 atoms, at least 1 path, minima and saddles relaxed again with 287 atoms): 1.9 min on 16 vCPUs (AMD EPYC)."]}}